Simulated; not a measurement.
{"what": "the F 1s, Ti 2p and N 1s XPS lines at a defect", "defect": "interstitial F", "place": "2.4 Å inside the electrode from interface 1", "stack": "monoclinic ZrO₂(010) between TiN(001) electrodes with 5.5 more O per nm²", "series": ["XPS lines: Interstitial F, in a stack of monoclinic ZrO₂(010) between TiN(001) electrodes with 5.5 more O per nm², by its depth"], "model": "The clean cell has 300 atoms and an area of 108 Å², with sides of 10.7 and 10.8 Å. It repeats the electrode and the oxide with no vacuum, so it's a shorted capacitor with two interfaces, whose outer planes of metal are 22.0 Å apart. The electrode is 5 atomic planes of rock-salt TiN(001). It's strained by +3.3% and −2.3% in the plane, to fit the oxide, which has r²SCAN's lattice. The oxide has 6 O atoms beyond its formula for each interface. From interface 1 to 2, its planes of 8 cations have 14, 16, 16, 16, 16, 16, 16 and 14 O atoms before, between and after them. The learned potential PET-MAD annealed its faces from 2200 K, with springs that kept the electrode whole and the layers from mixing. r²SCAN took the lowest of 3 such stacks, tried 14 local disturbances on it (none of the last round lowered it by over 0.06 eV), and relaxed its atoms and period. It is one model, and a real interface has many structures.", "method": "XPS binding energies by ΔSCF in VASP 6.6.1, with plane waves to 420 eV and PAW potentials, in the meta-GGA r²SCAN, the meta-GGA LAK and the GGA PBEsol, each self-consistent. A binding energy is the total energy with one core electron taken from one atom, less the ground state's, with the atoms held. The valence electrons relax about the hole. The hole is spherical and has no spin, and the other core electrons are frozen, so there are no multiplets, spin–orbit splittings, satellites or widths. The structures were relaxed beforehand in our DFT code's r²SCAN. The runs have the one k-point (¼, ¼, 0), 0.2 eV of Gaussian smearing and no spin. The electron goes to the Fermi level, so the cell stays neutral. The hole's periodic images are removed by this study's own model of a Gaussian charge between grounded plates, with the oxide's calculated optical permittivity. The metal's electrons screen the hole, partly on its own atom, whose gain is counted in the bands within about 1 eV of the Fermi level. Holes are made only in the metal and within about 5.5 Å of it, since in so small a cell a further one and its images can pull the oxide's conduction band down to the Fermi level. The defect has the lowest form that a search found near its site, from starts that were built by rule or proposed by learned potentials. It's named as it was built, and its bonds show what it became. Only a few of the added and near atoms have a hole. Most near ones were picked for a bond to an added atom or for the largest change of their potential in our DFT code, so they aren't typical. The Fermi level sets its charge. Its own images are removed by that model too, with the static permittivity and a charge that is fitted to the far atoms' levels. The PAW files are F, N, O, Ti_sv and Zr_sv. Where mixing didn't settle, a run went on by direct minimisation, and any error from FEXCP is that first try's.", "known_errors": "Against measurements, this study's HSE06 values (r²SCAN's at metals) were off on average by 0.32 eV (28.4%) in 55 shifts of atoms at interfaces or defects (with the right sign in 50 of the 51 of 0.3 eV or more), 0.33 eV (12.1%) in 16 shifts between layers (with the right sign in 16 of the 16 of 0.3 eV or more) and 0.42 eV (42% of a typical shift of 1 eV) in 38 lines counted from another element's or from a metal's Fermi level. Our marks are 25% with nine right signs in ten for each of the first two groups, and 0.5 eV for the third. By those, the first misses. Without GeO₂'s values, whose miss led us to change Ge's PAW file, the first group was 0.29 eV (26.6%) off, and the first misses. 49 more measured values have no calculated one. A measured peak's assignment to a bonding is itself often inferred, and some were measured on another shell, as Ga's and Ge's 3d. As a test of the frozen core, HSE06's shifts between gas molecules were set against all-electron ΔSCF in PySCF: F 1s was, on average over 9 shifts, 0.05 eV (3%) off, mostly too large; Ti 2p was, in one shift, 0.29 eV (7%) too large; N 1s was, on average over 5 shifts, 0.07 eV (2%) off. The oxide's binding energies include this model's interface dipole, and are probably too high: against 18 measurements, such stacks' barriers for electrons in our DFT code's HSE06 were 0.8 eV off on average (25%) with oxidised interfaces and 1.3 eV (42%) with stoichiometric ones, mostly too low. In r²SCAN, in two stacks on Ru, a 4 × 4 mesh of k-points lowered the metal's line by 0.12 to 0.13 eV, which can be most of a metal atom's shift, and six of the oxide's by up to 0.06 eV (6% of a shift of 1 eV). In four stacks, twice the area moved eight of the oxide's lines by −0.07 to +0.12 eV. It raised most those whose hole draws part of an electron into the oxide, as happens where the barrier is low. ", "notes": ["With the defect, N88 lies 2.1 Å from its own site in the clean stack; the added F301 has taken the site of N88; 11 bonds beyond the defect's own atoms have formed or broken, so the changes include a rearrangement of the stack."], "conventions": "A shift is positive where the binding energy is higher, and counts from a layer's mean line in the clean stack: Ti 2p and N 1s from that of the electrode. A mean line is that of the layer's regular inner atoms, with their mean initial state and the mean screening of up to three of them. In the oxide they are those 3 to 5.5 Å from the metal, which screens them more than it would a thick film, and so unevenly that this zero is uncertain by a few tenths of an eV. A shift's initial-state part is that of the core's Kohn–Sham level in the ground state, and its final-state part is the rest, which comes from how the hole is screened. Each binding energy is calculated as a difference from the same line in a gas, and put on an absolute scale by the measured F 1s at 694.23 eV in HF (as given in Huang, J. Chem. Theory Comput., 20, 7990, 2024), Ti 2p₃/₂ at 465.4 eV in TiCl₄ (as given in Kahk, Faraday Discuss., 236, 364, 2022) and N 1s at 405.56 eV in NH₃ (as given in Huang, J. Chem. Theory Comput., 20, 7990, 2024). A shift uses no measured value. Bader charges are our DFT code's, in r²SCAN, without the hole. Atoms keep their numbers in the clean stack. A depth counts from the plane that divides two layers, which an interface's own atoms can lie on either side of. Added atoms follow the last. A change is an atom's binding energy with the defect, less its own in the clean stack. Places in Å count from the defect's centre, with z across the layers.", "mean_lines_of_the_clean_stack": [{"line": "Ti 2p", "layer": "electrode", "inner_atoms": 12, "of_which_a_hole_counts_in_the_mean": 1, "shift_eV": "the zero", "Ti 2p₃/₂ binding energy from the Fermi level, eV": {"r²SCAN": 455.04, "LAK": 454.92, "PBEsol": 455.49}, "standard_deviation_of_their_initial_state_shifts_in_PBEsol_eV": 0.02}, {"line": "N 1s", "layer": "electrode", "inner_atoms": 12, "of_which_a_hole_counts_in_the_mean": 1, "shift_eV": "the zero", "N 1s binding energy from the Fermi level, eV": {"r²SCAN": 397.18, "LAK": 397.12, "PBEsol": 397.4}, "standard_deviation_of_their_initial_state_shifts_in_PBEsol_eV": 0.03}], "the_same_atoms_in_the_clean_stack": [{"atom": "Ti92", "place": "2.2 Å into the electrode from the electrode's outer plane at interface 1", "bonds_angstrom": {"N107": 2.025, "N59": 2.094, "N89": 2.099, "N88": 2.1, "N80": 2.137, "N79": 2.173}, "bader_charge": 1.92, "Ti 2p shift, eV": {"r²SCAN": 0.27, "LAK": 0.29, "PBEsol": 0.2}, "parts_of_PBEsol's_shift_eV": {"initial_state": 0.13, "final_state": 0.07}, "Ti 2p₃/₂ binding energy from the Fermi level, eV": {"r²SCAN": 455.31, "LAK": 455.21, "PBEsol": 455.69}}, {"atom": "N88", "place": "2.2 Å into the electrode from the electrode's outer plane at interface 1", "bonds_angstrom": {"Ti87": 2.086, "Ti92": 2.1, "Ti95": 2.119, "Ti91": 2.122, "Ti70": 2.189, "Ti118": 2.475}, "bader_charge": -1.76, "N 1s shift, eV": {"r²SCAN": -0.27, "LAK": -0.28, "PBEsol": -0.24}, "parts_of_PBEsol's_shift_eV": {"initial_state": -0.17, "final_state": -0.07}, "N 1s binding energy from the Fermi level, eV": {"r²SCAN": 396.91, "LAK": 396.83, "PBEsol": 397.15}}], "with_the_defect": [{"place": "2.4 Å into the electrode from the electrode's outer plane at interface 1", "new_bonds_angstrom": {"Ti70–F301": 2.12, "Ti87–F301": 2.23, "N88–N106": 1.34, "N88–Ti111": 2.03, "Ti91–F301": 2.54, "Ti92–F301": 2.45, "Ti95–F301": 2.17, "Ti118–O124": 2.04}, "broken_bonds_angstrom": {"Ti70–N88": 4.27, "Ti87–N88": 3.37, "N88–Ti92": 2.97, "N88–Ti95": 4.02, "N106–Ti118": 3.02, "N107–Ti118": 3.01, "Ti119–O123": 2.72, "Ti119–O291": 2.91}, "atoms_with_a_hole": [{"atom": "F301", "which": "added", "place": "2.4 Å into the electrode from the electrode's outer plane at interface 1", "bonds_angstrom": {"Ti70": 2.118, "Ti95": 2.169, "Ti87": 2.231, "Ti92": 2.452, "Ti91": 2.541}, "bader_charge": -0.86, "F 1s binding energy from the Fermi level, eV": {"r²SCAN": 685.96, "LAK": 686.16, "PBEsol": 685.72}}, {"atom": "Ti92", "which": "bonded to the added F", "place": "2.2 Å into the electrode from the electrode's outer plane at interface 1", "bonds_angstrom": {"N80": 1.926, "N107": 2.008, "N79": 2.117, "N59": 2.125, "N89": 2.162, "F301": 2.452}, "bader_charge": 1.87, "Ti 2p shift, eV": {"r²SCAN": 0.04, "LAK": 0.06, "PBEsol": -0.01}, "parts_of_PBEsol's_shift_eV": {"initial_state": -0.07, "final_state": 0.06}, "Ti 2p₃/₂ binding energy from the Fermi level, eV": {"r²SCAN": 455.09, "LAK": 454.97, "PBEsol": 455.48}, "change_eV": {"r²SCAN": -0.22, "LAK": -0.24, "PBEsol": -0.21}, "parts_of_PBEsol's_change_eV": {"initial_state": -0.2, "final_state": -0.01}}, {"atom": "N88", "which": "2.5 Å from the defect's centre", "place": "0.4 Å into the electrode from the electrode's outer plane at interface 1", "bonds_angstrom": {"N106": 1.336, "Ti111": 2.034, "Ti91": 2.07, "Ti118": 2.078}, "bader_charge": -0.85, "N 1s shift, eV": {"r²SCAN": 0.51, "LAK": 0.49, "PBEsol": 0.49}, "parts_of_PBEsol's_shift_eV": {"initial_state": 0.28, "final_state": 0.21}, "N 1s binding energy from the Fermi level, eV": {"r²SCAN": 397.68, "LAK": 397.6, "PBEsol": 397.89}, "change_eV": {"r²SCAN": 0.77, "LAK": 0.77, "PBEsol": 0.73}, "parts_of_PBEsol's_change_eV": {"initial_state": 0.45, "final_state": 0.28}}], "near_atoms_angstrom": {"F301": [0.0, 0.0, 0.0], "Ti70": [-0.02, 0.21, -2.11], "Ti95": [-0.31, -2.14, 0.21], "Ti87": [2.2, -0.29, 0.21], "Ti92": [-2.34, 0.71, 0.22], "N88": [-0.07, 1.47, 1.98], "Ti91": [0.3, 2.51, 0.23], "N68": [-0.35, -1.91, -1.95], "N54": [2.02, -0.21, -1.93], "N89": [-2.39, -1.45, 0.25], "N59": [-2.1, 0.63, -1.89], "N82": [1.73, -2.37, 0.17], "N116": [-0.29, -1.95, 2.18], "N75": [2.29, 1.89, 0.25], "N58": [0.28, 2.32, -1.88], "N102": [2.16, -0.44, 2.14], "Ti118": [0.35, -0.24, 3.08]}, "PBEsol's initial-state changes of the near atoms' lines, with no hole, eV": {"Ti70 2p": -0.11, "Ti95 2p": -0.21, "Ti87 2p": -0.08, "Ti92 2p": -0.2, "N88 1s": 0.45, "Ti91 2p": -0.13, "N68 1s": -0.02, "N54 1s": -0.02, "N89 1s": 0.31, "N59 1s": 0.03, "N82 1s": 0.07, "N116 1s": -0.09, "N75 1s": -0.11, "N58 1s": 0.02, "N102 1s": -0.36, "Ti118 2p": -0.62}}], "agreement_of_the_functionals_on_the_changes": {"margin": 0.1, "all methods": {"on_each_atom's_sign": {"agree": 2, "disagree": 0}, "on_each_pair's_order": {"agree": 1, "disagree": 0}}, "LAK against r²SCAN": {"on_each_atom's_sign": {"agree": 2, "disagree": 0}, "on_each_pair's_order": {"agree": 1, "disagree": 0}, "mean_difference": -0.01, "mean_absolute_difference_as_percent_of_the_mean_size": 2.0, "mean_absolute_difference_in_changes_between_atoms_as_percent_of_their_mean_size": 2.0}, "PBEsol against r²SCAN": {"on_each_atom's_sign": {"agree": 2, "disagree": 0}, "on_each_pair's_order": {"agree": 1, "disagree": 0}, "mean_difference": -0.015, "mean_absolute_difference_as_percent_of_the_mean_size": 5.1, "mean_absolute_difference_in_changes_between_atoms_as_percent_of_their_mean_size": 5.1}}, "median minutes for one hole on 32 CPUs, with each functional starting from the last one's orbitals": {"PBEsol": 14.5, "r²SCAN": 10.4, "LAK": 9.8}, "run_times": ["single points of the ground state in VASP, in PBEsol, then r²SCAN, then LAK, 2 runs (300 to 301 atoms): 1,662 to 2,150 s each on 32 vCPUs (AMD EPYC, Intel Xeon).", "single points with a core hole in VASP, in PBEsol, then r²SCAN, then LAK, 7 runs (300 to 301 atoms): 1,437 to 2,717 s each on 32 vCPUs (AMD EPYC)."]}